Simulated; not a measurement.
{"formula": "InTaO4", "space_group": "P2/c", "property": "pair of antisites", "of": {"defect": "In and Ta on each other's sites", "charge": 0}, "method": {"name": "r²SCAN supercell, relaxed in a fixed cell", "program": "dft", "known_error": "It wasn't checked against measurement; in seven tests a larger cell changed it by up to 0.34 eV, and may change it by more where the two atoms aren't neighbours or leave their sites."}, "notes": ["Two nearby atoms of unlike elements, from among In and Ta, were exchanged in a supercell of 96 atoms that repeats every 11.3 Å, and all atoms were relaxed in the fixed cell.", "Only the neutral defect was calculated, though in a crystal with a gap a charged one may cost less.", "The values leave out spin–orbit coupling.", "The remaining notes are on the crystal's structure and ground state.", "In a wide-gap oxide of Ti, V, Nb, Ta, Mo or W, the gap in r²SCAN is typically 0 to 15% below the measured edge of absorption, by our tests."], "values": {"energy_to_exchange_two_nearby_atoms_eV": 1.47}, "structure": {"cell": {"a": 4.843, "b": 5.799, "c": 5.168, "beta": 91.31}, "sites": [["In", "2e", 0, 0.1772, 0.25], ["Ta", "2f", 0.5, 0.6733, 0.25], ["O", "4g", 0.2404, 0.1202, 0.5994], ["O", "4g", 0.2856, 0.3969, 0.0633]], "relaxed_in": "r²SCAN", "starting_structure": "a measured one from the Crystallography Open Database"}, "ground_state": {"method": "r²SCAN", "program": "dft", "energy_above_hull_meV_per_atom": 0, "magnetic_order": "none"}, "notes_on_the_results": {"notes": ["The cheapest pair is In–Ta (3.61 Å), whose exchange takes 1.47 eV.", "The mean distance to the atoms that were nearest to each site goes from 2.17 to 2.02 Å with Ta on In's site and from 1.94 to 2.11 Å with In on Ta's site.", "The crystal's gap in r²SCAN is 4.26 eV, and the swap leaves 2.0 electrons in it, about 0.4 eV above the valence band. Further filled levels lie up to about 0.1 eV above the valence band.", "A learned potential (PET-OMat) gave DFT its first guesses, and found no other low minimum by pushing the atoms around this pair, leaving aside any in which it goes back. Also relaxed: In–Ta (3.80 Å), 0.10 eV higher; In–Ta (3.68 Å), 0.12 eV higher; In–Ta (3.76 Å), 0.35 eV higher."]}, "run_times": {"this_property": ["The learned potential PET-OMat, relaxations of a supercell with an antisite pair (96 atoms, 4 defect positions): 50 s on 16 vCPUs (Intel Xeon).", "r²SCAN relaxation in a fixed cell, 5 runs (96 atoms, 4 k-points): from 89 s (4 steps) to 2.4 min (5 steps) on 16 vCPUs (AMD EPYC), summing to 9.7 min.", "r²SCAN single point, 11 runs (96 atoms): from 57 s (16 k-points) to 2.2 min (4 k-points, spin-polarised) on 16 vCPUs, summing to 17 min.", "r²SCAN single point, 2 runs (12 atoms): 5 s (32 k-points) and 8 s (128 k-points) on 4 vCPUs (Intel Xeon).", "Together these used 7.3 vCPU-hours.", "Its runs, timed or not, include those on the perfect crystal."]}}